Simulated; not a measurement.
{"formula": "Ba2VSe4", "space_group": "P2_1/m", "property": "lattice thermal conductivity", "of": {"temperature_K": 300}, "method": {"name": "the phonons' Boltzmann equation with three-phonon, four-phonon and isotope scattering but none by electrons or spins, and wave-like tunnelling between branches, on forces from r²SCAN+rVV10", "program": "The DFT code, phono3py 4.13 and FourPhonon 1.3, with our own scripts for the force constants", "known_error": "In our test of r²SCAN near 300 K on 44 crystals that are bonded in three dimensions, it lay typically 13% above single crystals' measured values and 50% above polycrystals', and one in ten was off by a factor of 2. None of those was a metal or a magnet, or held hydrogen."}, "notes": ["The crystal is taken as perfectly ordered, and any mixing of its elements on one kind of site, as in a solid solution, would usually lower the conductivity, and greatly if their masses differ widely.", "The conductivity is a mean over directions, for the perfect lattice as it is at 0 K, whether or not that survives to this temperature.", "The force constants were fitted to the forces in 46 randomly displaced supercells, without the long-range forces of Born charges, which need a gap.", "The forces are those of the ferromagnetic state that was calculated, at 0 K. Heat that the spins carry is left out, and so is their scattering of phonons. That scattering would lower the lattice's part, above all where the spins are disordered.", "The strongest bonds set the cubic forces' share, which says little of a loosely held atom.", "The carriers' medians are weighted by the heat that each mode carries, and that of the free path needn't be the product of the other two. These medians follow whichever modes still carry the heat, so more scattering can raise them.", "Branches are counted from the lowest at each wavevector.", "The phonons' mesh has 567 wavevectors, and a listed mode's share of the heat is that of all its equivalent wavevectors together. The modes nearest Γ also stand for the longer waves that the mesh misses, so their shares, and those of the lowest frequencies, depend on the mesh.", "Tunnelling between branches is in the conductivity, and is left out of the shares of the heat and of the medians.", "An element's sites are numbered in the order in which the structure lists them.", "The heat capacity and the diffusivity too are the vibrations' alone.", "The supercells' electrons are smeared by 0.2 eV, which weakens any anomaly that comes from the Fermi surface.", "Wavevectors q are in the reciprocal axes of the conventional cell.", "The remaining notes are on the crystal's structure and ground state.", "r²SCAN+rVV10 can choose the wrong magnetic order, or give one to a crystal that really has none."], "caution": "The crystal's structure or ground state is in some doubt; see the notes after the results.", "structure": {"cell": {"a": 6.949, "b": 6.888, "c": 9.328, "beta": 109.42}, "sites": [["Ba", "2e", 0.1964, 0.25, 0.4156], ["Ba", "2e", 0.2907, 0.25, 0.9617], ["V", "2e", 0.7013, 0.25, 0.7863], ["Se", "2e", 0.862, 0.25, 0.0511], ["Se", "2e", 0.9182, 0.25, 0.6407], ["Se", "4f", 0.477, 0.5083, 0.7203]], "relaxed_in": "r²SCAN+rVV10", "starting_structure": "a calculated one from the Alexandria database"}, "values": {"conductivity_W_per_m_K": 1.0, "conductivity_by_axis_W_per_m_K": {"a": 0.93, "b": 1.1, "c": 1.1}, "principal_conductivities_W_per_m_K": [0.84, 1.1, 1.1], "isotopically_pure_conductivity_W_per_m_K": 1.0, "conductivity_in_100_nm_grains_W_per_m_K": 0.85, "conductivity_by_axis_within_one_100_nm_grain_W_per_m_K": {"a": 0.75, "b": 0.95, "c": 0.89}, "frequency_below_which_heat_is_carried_in_100_nm_grains_cm-1": {"50%": 38, "90%": 188}, "percent_of_heat_by_the_lowest_three_branches_in_100_nm_grains": 62, "lattice_thermal_diffusivity_mm2_per_s": 0.76, "isochoric_heat_capacity_MJ_per_m3_K": 1.32, "heat_carriers": {"median_free_path_nm": 11, "median_speed_km_per_s": 1.7, "median_lifetime_ps": 5.9, "percent_of_heat_capacity_that_carries_half_the_heat": 1.6}, "frequency_below_which_heat_is_carried_cm-1": {"50%": 34, "90%": 140}, "percent_of_heat_by_frequency_cm-1": {"0 to 25": 32, "25 to 50": 39, "50 to 75": 11, "75 to 100": 5, "100 to 125": 3, "125 to 150": 2, "150 to 175": 0, "175 to 200": 4, "200 to 225": 2, "over 225": 4}, "percent_of_heat_by_branch": {"1": 25, "2": 20, "3": 23, "4": 4, "5": 2, "6": 1, "7 to 42": 25}, "modes_that_carry_the_most_heat": [{"branch": 3, "at": "q = (1/9, 0, 0)", "equivalent_wavevectors": 2, "frequency_cm-1": 14, "speed_km_per_s": 2.9, "lifetime_ps": 39, "percent_of_heat": 2.3}, {"branch": 2, "at": "q = (0, 0, 1/7)", "equivalent_wavevectors": 2, "frequency_cm-1": 11, "speed_km_per_s": 3.0, "lifetime_ps": 35, "percent_of_heat": 2.2}, {"branch": 3, "at": "q = (1/9, 0, −1/7)", "equivalent_wavevectors": 2, "frequency_cm-1": 25, "speed_km_per_s": 3.9, "lifetime_ps": 18, "percent_of_heat": 1.9}, {"branch": 1, "at": "q = (1/9, 0, −1/7)", "equivalent_wavevectors": 2, "frequency_cm-1": 7, "speed_km_per_s": 2.6, "lifetime_ps": 40, "percent_of_heat": 1.9}, {"branch": 3, "at": "q = (1/9, 1/9, −1/7)", "equivalent_wavevectors": 4, "frequency_cm-1": 29, "speed_km_per_s": 3.4, "lifetime_ps": 12, "percent_of_heat": 1.8}, {"branch": 3, "at": "q = (0, 1/9, 1/7)", "equivalent_wavevectors": 4, "frequency_cm-1": 26, "speed_km_per_s": 3.3, "lifetime_ps": 12, "percent_of_heat": 1.5}, {"branch": 3, "at": "q = (0, 0, 1/7)", "equivalent_wavevectors": 2, "frequency_cm-1": 20, "speed_km_per_s": 3.6, "lifetime_ps": 16, "percent_of_heat": 1.4}, {"branch": 1, "at": "q = (0, 1/9, 1/7)", "equivalent_wavevectors": 4, "frequency_cm-1": 14, "speed_km_per_s": 2.3, "lifetime_ps": 20, "percent_of_heat": 1.2}], "heat_capacity_weighted_anharmonic_linewidth_percent_of_frequency": 2.3, "cubic_forces_at_classical_thermal_displacements_percent_of_harmonic": 21, "four_phonon_percent_of_heat_carrying_phonons_scattering": 11, "tunnelling_percent_of_conductivity": 11}, "ground_state": {"method": "r²SCAN+rVV10", "program": "dft", "energy_above_hull_meV_per_atom": 3, "magnetic_order": "ferromagnetic", "kind_of_order_is_decided_in_this_method": false}, "notes_on_the_results": {"notes": ["The direction of the lowest principal value lies 13° from the normal to b and c.", "In r²SCAN+rVV10 the crystal has no gap, or one of under 0.1 eV. Heat that electrons carry, which is most of a good metal's, is left out, and so is their scattering of phonons. In our test, InAs, InSb and black phosphorus, whose calculated gaps are under 0.1 eV, came within 13% of their measured conductivities. Cu, TiC and θ-TaN came within 15% of the lattice's part in published calculations that have that scattering, but W was 4 times as high. Al was about 2 to 3.5 times as high as published even without it. TiN, HfN, TaC and NbC, which were checked for their high values, were 4 to 9 times as high as published lattice parts.", "The conductivity would be 15% higher without four-phonon scattering, and unchanged in the relaxation-time approximation.", "Our own correction for the longest sound waves, which phono3py's mesh samples poorly, gives 10% of the conductivity.", "The grains' walls are taken to scatter every phonon. The conductivity in grains includes 0.11 W/(m K) of tunnelling, which was calculated again with the walls' scattering added to the modes' widths. The values by axis within one grain include tunnelling.", "Tunnelling isn't calculated again for the mean values without four-phonon scattering and with one isotope of each element, but is held at 0.11 W/(m K).", "By the fitted force constants, the lowest optical mode at Γ is 49 cm⁻¹, with 59% of its kinetic energy on Ba (49% on Ba1 and 10% on Ba2) and 37% on Se (20% on Se3); and the lowest mode of the waves that double the cell, at q = (1/2, 0, 1/2), is 19 cm⁻¹, with 47% of its kinetic energy on Se (24% on Se3 and 14% on Se1) and 44% on Ba (27% on Ba1 and 16% on Ba2). Under 40 cm⁻¹ the fit can be off by tens of cm⁻¹, and can hide a weak instability. A mode can be low because its atoms are heavy, so these shares needn't show which atom is held most loosely.", "A separate calculation of its harmonic spectrum, by frozen waves, found no imaginary mode at its own wavevectors.", "The remaining notes are on the crystal's structure and ground state.", "The magnetic order is undecided, since an order that lay near or below parallel spins in rougher runs has no final run on this structure.", "A distortion to a lower symmetry shifts atoms by up to 0.01 Å, which is averaged out in the structure that is given.", "Calculated moments can open a gap as narrow as this crystal's in one that is really a metal, as r²SCAN's do in TaSe₂, though a real gap may also be wider."]}, "run_times": {"this_property": ["Drawing of randomly displaced supercells: 3 s on 4 vCPUs (AMD EPYC).", "r²SCAN+rVV10 single point, 42 runs (spin-polarised): from 4.3 min (84 atoms, 2×2×2 k-mesh) to 27 min (112 atoms, 18 k-points) on 16 vCPUs (AMD EPYC), summing to 9.6 h.", "r²SCAN+rVV10 single point, 12 runs (spin-polarised): from 9.8 min (140 atoms, 2×2×2 k-mesh) to 16 min (140 atoms, 12 k-points) on 32 vCPUs, summing to 2.5 h.", "phono3py and FourPhonon, phonon Boltzmann transport with three-phonon scattering and randomly sampled four-phonon processes, after a fit of force constants to given forces (14 atoms, 567 three-phonon q-points): 5.0 min on 16 vCPUs (AMD EPYC).", "Together these used 236 vCPU-hours."]}}